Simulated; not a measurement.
{"formula": "Ca2CuO3", "space_group": "Immm", "property": "the bulk modulus, at the volume where the RPA's energy is least", "method": {"name": "the RPA on the bulk modulus, starting from the crystal as relaxed in r²SCAN+U (U = 3 eV on Cu)", "program": "VASP 6.6.1; our DFT code", "by_quantity": ["bulk modulus: RPA; Reuss's bound; only a stand-in for this quantity"], "in_general": "Exact exchange plus correlation in the random-phase approximation (RPA), on r²SCAN's orbitals (usually PBEsol's with Na), at five volumes, without vibrations. The ground state's method gives the curve's shape. Against measurements listed by Goldzak et al. (2022) and Levämäki et al. (2014), it missed on average by 2% for seven simple insulators, 4% for ten nonmagnetic transition metals and 7% for five soft metals. r²SCAN missed by 3, 8 and 6%. VASP gives the exchange and correlation energies, or our DFT code for a soft metal, and the other repeats them only in a separate check. Our own scripts choose the cells, combine and extrapolate the runs, and fit the curve.", "caveats": ["The error is judged from the energies' scatter and their changes with the settings, and from the error of the volume, on which a modulus depends steeply. It leaves out the RPA's own error."]}, "notes": ["VASP calculated the energy by the RPA, with exact exchange, on r²SCAN's orbitals, at 10.18, 11.25, 12.43, 13.74 and 15.18 Å³ per atom. The cell's shape changes as it does under a slight pressure in r²SCAN+U. At each volume, r²SCAN+U relaxed the atoms.", "The error is judged from the energies' scatter and their changes with the settings, and from the error of the volume, on which a modulus depends steeply. It leaves out the RPA's own error. The calculations went as far as 36 k-points, with reduced cutoffs on the finest mesh."], "structure": {"cell": {"a": 3.242, "b": 3.776, "c": 12.183}, "sites": [["Ca", "4i", 0, 0, 0.3501], ["Cu", "2a", 0, 0, 0], ["O", "2d", 0.5, 0, 0.5], ["O", "4i", 0, 0, 0.1608]], "relaxed_in": "r²SCAN+U (U = 3 eV on Cu)", "starting_structure": "a measured one from the Crystallography Open Database"}, "values": {"bulk_modulus_by_the_RPA_in_GPa": "118 (Reuss's bound; only a stand-in for this quantity)"}, "notes_on_the_results": {"notes": ["Bulk modulus by the RPA: 118 ± 13 GPa, at zero pressure and without vibrations. That is at 12.54 Å³ per atom, where its energy is least.", "From the same cells r²SCAN+U gives 120 GPa, at its own 12.43 Å³ per atom. The two methods' own moduli differ by no more than the error, so this doesn't settle which is the larger.", "Both methods' values here are for a cell whose shape is free, which is Reuss's bound. This crystal yields unevenly, so in r²SCAN+U Hill's mean, which a ground state's stiffness gives, is about 4% higher. That difference comes from the definition, and not from the method.", "At those volumes the RPA's energy lies 236, 58, 0, 35 and 146 meV per atom above the lowest of them, and r²SCAN+U's figures are 215, 50, 0, 43 and 161.", "It was run with spin, in the magnetic order that it was relaxed in. r²SCAN's orbitals give it up to 0.4 μB on an atom at the smallest volume, and 0.5 at the largest.", "r²SCAN+U's curve is scaled and tilted to fit the RPA's energies, which scatter about it by 0.8 meV per atom. The symmetry is kept, so nothing here tests whether the crystal is stable."], "on_the_method": {"uncertainty_of_the_calculation": {"bulk modulus": "13 GPa"}}}, "run_times": {"this_calculation": ["Our DFT code, r²SCAN+U relaxation in a fixed cell, 9 runs (12 atoms, 288 k-points, spin-polarised): from 8 s (1 step) to 39 s (4 steps) on 16 vCPUs, summing to 3.1 min."]}}